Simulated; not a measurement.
{"formula": "Rb(O2)2", "space_group": "Cmce", "property": "magnetic ordering temperature, exchange couplings and magnons", "method": {"name": "r²SCAN linear response, with a classical Monte Carlo", "program": "The DFT code and UppASD 6.0.2", "known_error": "Our tests had too few crystals with such spins to give its error, but a weak ferromagnet's temperature can be over ten times too high."}, "notes": ["These values belong to the calculated collinear order, which may well not be the real one, and another order would have others.", "The spins are turned slightly, with all the electrons free to relax, and the energy is mapped on E = −Σ J e·e over pairs of unit vectors, so a positive J favours parallel spins.", "The response is on a k-mesh of 500 points, with 112 empty bands and a smearing of 0.1 eV.", "The Curie–Weiss temperature is much rougher than an ordering temperature, and can have the wrong sign where couplings compete.", "The remaining notes are on the crystal's structure and ground state.", "r²SCAN can give a metal moments that are too large, or that the real one lacks, and can choose the wrong order."], "caution": "Some of these results are doubtful; see the notes after them.", "structure": {"cell": {"a": 7.799, "b": 6.169, "c": 7.866}, "sites": [["Rb", "4a", 0, 0, 0], ["O", "16g", 0.1935, 0.1525, 0.3078]], "relaxed_in": "r²SCAN", "starting_structure": "a calculated one from the Alexandria database"}, "values": {"curie_temperature_K": null}, "ground_state": {"method": "r²SCAN", "program": "dft", "energy_above_hull_meV_per_atom": 0, "magnetic_order": "ferromagnetic", "kind_of_order_is_decided_in_this_method": false}, "notes_on_the_results": {"notes": ["None of the figures below is given as a value, since its spins lie on molecules or small clusters, whose atoms turn together, and the model takes each atom for a spin of its own.", "An oxide or a halide without a gap is often a false metal, whose couplings can be far from the real crystal's.", "In this calculation it is a metal. Its spins are O 0.75 μB, with what they induce around them.", "The chief couplings in meV, each with the first atom's number of such neighbours: O–O +550.6 (1 at 1.27 Å), +11.3 (1 at 3.02 Å), +0.27 (2 at 3.21 Å), +0.18 (2 at 3.21 Å), +2.8 (1 at 3.37 Å), +1.3 (1 at 3.56 Å), +2.7 (2 at 4.00 Å).", "All of one atom's couplings add up to: O +574 meV. The model fades them out between 7 and 14 Å, and each sum is of the faded ones, though the chief couplings are given whole.", "In the model this order is stable against every small turn, so no spiral, canting or other order lies lower.", "In a classical Monte Carlo (UppASD) it orders at 79 K, against 2220 K in mean field. Many other orders have almost the same energy, and the order in which the simulated sample began may only be frozen in, so the Monte Carlo's figure is an upper bound. The Curie–Weiss temperature is +2220 K.", "Magnons, by UppASD's linear spin-wave theory without anisotropy: their band is 3030 meV wide, and the stiffness D of ħω = Dq² is 106 meV Å², the geometric mean of three principal values that run from 28 to 360. That is an exchange stiffness A of 1.3 pJ/m. The higher magnons would be broadened by the electrons' spin flips. The model holds these small moments at a fixed size, so its magnons may be far off.", "The remaining notes are on the crystal's structure and ground state.", "The crystal's relaxation began in space group P2_1/c with 10 atoms in the primitive cell, and ended within 0.03 Å of the higher symmetry of space group Cmce.", "The magnetic order is undecided, since the lowest states are too close to rank with confidence.", "The crystal's O₂ or O₃ groups have unpaired electrons, which r²SCAN spreads into a band. The superoxides of K, Rb and Cs are really insulators (Kováčik et al., 2012, arXiv:1206.1423), and this crystal may well be one too."]}, "run_times": {"this_property": ["r²SCAN single point (10 atoms, 90 k-points, spin-polarised, light settings): 5 s on 4 vCPUs (AMD EPYC).", "r²SCAN single point with exchange couplings (10 atoms, 500 k-points, spin-polarised): 65 min on 16 vCPUs (Intel Xeon).", "UppASD, classical Heisenberg Monte Carlo temperature scan with the model's ground state and spin waves (8 spins and 1,924 couplings per cell, supercells of some thousands of spins): 16 s on 16 vCPUs (Intel Xeon).", "Together these used 17 vCPU-hours."]}}